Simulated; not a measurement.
{"material": "amorphous SiO₂/largely crystalline HfO₂ with an oxide layer of 75% Ta and 25% Gd", "family": "dipole layers between amorphous silica and largely crystalline hafnia", "design": {"dopant": "Gd", "codopant": "Ta", "share": 75}, "added_cations_1e14_per_cm2": {"Gd": 1.81, "Ta": 5.44}, "method": "Learned potentials made this structure. NEP89 quenched the two films, and PET-MAD relaxed them, and then, with every mass set to 25 u, melted the middle of the stack at 5000 K, held it at 3200 K for 4.5 ps, cooled it to 1400 K in 9 ps and then to 100 K, and relaxed it. r²SCAN in VASP at 420 eV (PAW, Γ point, dipole correction) then relaxed it for up to 12 steps, towards 0.12 eV/Å. Atoms tagged 0 stayed where the potentials put them, and those tagged 2 moved as one body. A threshold shift is the vacuum step of a blank, which is the same stack with a layer of HfO₂, less this stack's. The learned potential is poor for open 4f shells, so it melted Y in place of Gd, and only the DFT relaxation tells the two apart. There Gd is trivalent, with its 4f electrons held in the core, so their levels are left out of the gap. Our DFT code has no PAW file of Eu, Gd or Yb with 4f in the core, so VASP calculated these cells. The undoped ones are our DFT code's.", "check_against_measurements": "This method missed its check: for six elements, differences between mean shifts were 0.32 V off, where 0.25 was allowed and predicting no change gives 0.44. That supports a large change's direction, and not its size. The other quantities are unchecked. Measured with Gd alone, in other stacks: about −0.35 V from a cap of unknown dose, though +0.11 V without the gate's silicon overlayer (Caraveo-Frescas et al., Applied Physics Letters, 2012).", "limits": "There is no silicon channel, gate metal or fixed charge, and the layer was put at the interface by hand. The potentials have no explicit long-range electrostatics. PET-MAD's energies favour large dipoles more than r²SCAN's do, so it probably exaggerates differences between layers. The slab's free faces can set its gap. The melt's height is fixed by an assumed volume for each oxide, which the added thickness mostly repeats.", "note": "This is one small glass. Its step scatters from glass to glass by 0.6 to 1.2 V, depending on the layer, so only the mean of many is a prediction. A state's shares are of its weight inside VASP's PAW spheres, and another division would give other shares.", "zero_of_the_shifts": "The blank only adds HfO₂ to HfO₂, which should shift nothing, yet its vacuum step lies 0.26 ± 0.05 V from that of the stack with no layer, for an unknown cause. So the zero of these shifts is unsure by about that much, and those from the blank were mostly more negative than the measured ones. This layer's mean shift is negative from the blank and positive from the stack with no layer, so the calculation doesn't show which way it moves a threshold.", "threshold_shift_of_all_cells_V": {"mean": -0.2, "standard_error": 0.069, "cells": 125, "mean_from_the_stack_with_no_layer": 0.067}, "r2SCAN": {"vacuum_step_hafnia_less_silica_eV": -1.102, "slab_gap_eV": 4.491, "highest_filled_state_shares": {"O": 0.95, "Si": 0.0, "Hf": 0.05, "Ta": 0.0, "Gd": 0.0}, "lowest_empty_state_shares": {"O": 0.14, "Si": 0.0, "Hf": 0.69, "Ta": 0.17, "Gd": 0.0}, "threshold_shift_V": -0.516, "largest_force_left_eV_per_angstrom": 0.345, "dopants": {"Gd": {"effective_coordination_number": 5.17, "oxygen_bond_angstrom": 2.276, "share_of_its_oxygens_on_Si": 0.1, "share_of_its_oxygens_on_Hf": 0.3}, "Ta": {"effective_coordination_number": 4.46, "oxygen_bond_angstrom": 1.902, "share_of_its_oxygens_on_Si": 0.4, "share_of_its_oxygens_on_Hf": 0.28}}, "Si_O_Si_bridges": 42, "oxygens_on_one_Si": 12, "O_O_bonds": 0}, "structure_from_the_learned_potentials": {"cell_angstrom": [10.5, 10.5, 30.0], "elements": "O O O O O O Si Si O Si Si O Si Si O O O Si O O O O O Si O Si O O O O O O Si O O Si Si Si O Si O O O O Si O O O Si O O Si Si Si O Si O O O Si O Si O O O Si O O O Si O O O Hf O Hf O O Hf O O O O O Hf Hf O O O O O O Hf O Hf O O O O Hf O O O O O O Hf Hf Hf Hf O O Hf O O O Hf Hf O O O Hf O O O Hf Hf Hf O Hf O O O Hf Hf O O Hf O O O O O Hf O O O O O O Ta O Ta O O Ta O O Gd Gd Ta O Ta O O O O O O Ta", "tags": "01001011010111000000111110000110010111011001010100001110001000111111111121122112221212221211211211112221111212112222212221212222212112111211211111111111111111111111111111", "positions_angstrom": [[6.141, 8.973, 7.548], [7.584, 5.001, 13.265], [9.391, 1.949, 9.307], [10.166, 5.298, 6.501], [0.711, 7.743, 10.154], [6.963, 2.756, 8.66], [8.355, 3.186, 9.397], [1.014, 8.438, 13.484], [1.742, 6.793, 5.729], [4.78, 10.381, 10.435], [8.683, 5.002, 7.108], [9.006, 0.394, 11.403], [8.206, 6.49, 12.943], [4.901, 0.09, 15.823], [5.403, 3.307, 6.702], [3.148, 7.397, 7.906], [1.824, 9.548, 8.23], [3.17, 6.574, 6.502], [3.683, 3.306, 8.68], [4.172, 9.455, 9.297], [5.065, 3.038, 11.314], [6.609, 2.317, 13.512], [9.31, 6.411, 11.738], [4.021, 2.612, 10.117], [5.133, 7.335, 10.536], [0.199, 6.823, 6.252], [8.494, 9.266, 6.824], [4.538, 7.1, 5.773], [6.724, 8.22, 5.252], [3.262, 3.149, 14.409], [2.528, 2.822, 10.746], [7.877, 6.436, 6.886], [0.592, 8.653, 8.818], [4.776, 1.27, 9.642], [10.077, 9.801, 9.301], [9.048, 0.412, 9.789], [0.359, 6.602, 11.254], [7.356, 1.419, 14.715], [7.638, 0.006, 9.062], [5.802, 8.186, 11.749], [6.87, 8.231, 16.394], [3.407, 5.007, 6.753], [8.854, 4.558, 8.681], [0.955, 5.222, 10.62], [5.357, 8.448, 6.19], [4.707, 8.447, 12.938], [4.016, 9.436, 6.532], [5.224, 8.033, 18.878], [8.147, 7.855, 6.042], [7.968, 3.675, 6.422], [6.979, 1.038, 6.714], [7.304, 10.127, 7.535], [3.747, 9.762, 13.084], [5.022, 5.77, 10.173], [7.101, 7.553, 12.432], [4.506, 4.257, 7.669], [0.11, 7.644, 7.654], [5.345, 5.358, 8.582], [8.07, 3.237, 11.005], [3.329, 9.028, 7.981], [9.567, 7.525, 5.274], [6.842, 2.643, 7.05], [6.233, 5.205, 11.063], [8.637, 0.73, 13.988], [6.45, 0.178, 15.29], [9.709, 0.34, 12.867], [3.564, 5.243, 10.716], [5.087, 5.435, 18.976], [4.037, 0.046, 14.444], [2.235, 4.383, 11.18], [1.09, 7.071, 12.627], [0.477, 1.392, 12.947], [10.325, 3.578, 24.746], [3.527, 9.439, 18.868], [9.882, 8.574, 16.949], [10.324, 10.268, 23.221], [5.074, 9.15, 22.933], [6.746, 5.292, 21.073], [5.02, 6.731, 20.569], [5.073, 6.428, 22.734], [5.074, 3.898, 22.924], [6.822, 3.578, 24.743], [3.336, 2.606, 20.932], [8.574, 9.153, 22.928], [5.04, 1.458, 20.641], [6.824, 5.016, 23.214], [10.326, 6.384, 24.686], [10.322, 1.134, 24.698], [6.823, 0.029, 21.145], [1.573, 9.148, 22.929], [10.309, 5.361, 21.124], [8.357, 0.029, 19.119], [1.573, 7.676, 24.318], [1.517, 1.722, 15.633], [3.309, 4.027, 19.441], [8.575, 3.903, 22.932], [10.262, 2.559, 20.926], [2.99, 6.691, 16.801], [1.542, 5.395, 19.17], [6.787, 9.286, 19.518], [5.082, 1.177, 22.737], [8.574, 6.43, 22.731], [3.321, 8.824, 24.748], [3.293, 0.006, 21.022], [3.381, 5.35, 21.061], [10.494, 3.337, 17.482], [6.815, 3.992, 19.537], [1.574, 2.429, 24.322], [8.58, 6.718, 20.578], [5.073, 7.677, 24.32], [7.78, 2.459, 15.837], [7.63, 5.795, 16.779], [10.326, 5.014, 23.214], [3.324, 6.381, 24.69], [1.578, 6.425, 22.732], [10.322, 8.825, 24.745], [3.324, 10.262, 23.22], [10.015, 9.315, 18.885], [6.823, 6.384, 24.689], [6.824, 8.826, 24.746], [8.575, 1.183, 22.737], [1.644, 1.314, 20.652], [1.576, 3.896, 22.928], [10.466, 3.756, 14.566], [3.325, 3.575, 24.745], [3.325, 5.014, 23.215], [8.573, 7.68, 24.316], [5.075, 2.43, 24.319], [3.326, 1.133, 24.689], [8.572, 1.418, 20.601], [1.57, 1.176, 22.74], [8.328, 8.004, 18.906], [10.369, 7.825, 20.387], [6.824, 10.268, 23.222], [10.244, 4.01, 19.504], [10.456, 0.01, 20.817], [10.385, 6.09, 16.664], [8.574, 2.43, 24.323], [8.464, 2.849, 19.116], [0.065, 0.572, 17.905], [6.828, 1.136, 24.697], [1.533, 2.864, 19.306], [2.471, 0.699, 18.676], [1.56, 6.724, 20.62], [1.232, 8.084, 15.044], [8.559, 5.276, 19.22], [2.888, 3.525, 17.378], [3.887, 0.188, 11.758], [5.213, 0.093, 19.162], [10.183, 9.312, 13.163], [1.251, 1.882, 17.478], [6.785, 7.815, 20.928], [8.475, 7.392, 16.276], [4.277, 9.502, 16.858], [5.219, 4.745, 16.007], [4.126, 3.294, 16.011], [6.088, 9.638, 11.06], [1.826, 4.177, 12.717], [5.266, 6.743, 16.979], [9.004, 4.147, 16.112], [6.674, 3.667, 12.144], [4.752, 1.591, 16.461], [1.325, 2.786, 13.934], [3.238, 7.864, 20.372], [6.806, 2.55, 20.958], [1.561, 8.514, 18.347], [5.082, 2.94, 19.136], [8.756, 7.01, 14.406], [2.208, 9.385, 13.048], [1.268, 7.347, 16.763]]}, "structure_after_r2SCAN": {"cell_angstrom": [10.5, 10.5, 30.0], "elements": "O O O O O O Si Si O Si Si O Si Si O O O Si O O O O O Si O Si O O O O O O Si O O Si Si Si O Si O O O O Si O O O Si O O Si Si Si O Si O O O Si O Si O O O Si O O O Si O O O Hf O Hf O O Hf O O O O O Hf Hf O O O O O O Hf O Hf O O O O Hf O O O O O O Hf Hf Hf Hf O O Hf O O O Hf Hf O O O Hf O O O Hf Hf Hf O Hf O O O Hf Hf O O Hf O O O O O Hf O O O O O O Ta O Ta O O Ta O O Gd Gd Ta O Ta O O O O O O Ta", "tags": "01001011010111000000111110000110010111011001010100001110001000111111111121122112221212221211211211112221111212112222212221212222212112111211211111111111111111111111111111", "positions_angstrom": [[6.141, 8.973, 7.548], [7.581, 5.007, 13.287], [9.391, 1.949, 9.307], [10.166, 5.298, 6.501], [0.685, 7.73, 10.145], [6.963, 2.756, 8.66], [8.358, 3.187, 9.395], [1.028, 8.437, 13.402], [1.742, 6.793, 5.729], [4.816, 10.397, 10.401], [8.683, 5.002, 7.108], [8.972, 0.389, 11.392], [8.204, 6.493, 12.931], [4.828, 0.089, 15.738], [5.403, 3.307, 6.702], [3.148, 7.397, 7.906], [1.824, 9.548, 8.23], [3.17, 6.574, 6.502], [3.683, 3.306, 8.68], [4.172, 9.455, 9.297], [5.083, 3.032, 11.268], [6.594, 2.309, 13.472], [9.281, 6.377, 11.704], [4.028, 2.591, 10.1], [5.114, 7.342, 10.52], [0.199, 6.823, 6.252], [8.494, 9.266, 6.824], [4.538, 7.1, 5.773], [6.724, 8.22, 5.252], [3.266, 3.202, 14.312], [2.534, 2.806, 10.736], [7.877, 6.436, 6.886], [0.592, 8.653, 8.818], [4.811, 1.273, 9.584], [10.077, 9.801, 9.301], [9.048, 0.411, 9.786], [0.332, 6.572, 11.225], [7.317, 1.391, 14.664], [7.638, 0.006, 9.062], [5.811, 8.196, 11.717], [6.883, 8.309, 16.264], [3.407, 5.007, 6.753], [8.854, 4.558, 8.681], [0.935, 5.21, 10.555], [5.357, 8.448, 6.19], [4.721, 8.489, 12.899], [4.016, 9.436, 6.532], [5.222, 8.105, 18.788], [8.147, 7.855, 6.042], [7.968, 3.675, 6.422], [6.979, 1.038, 6.714], [7.304, 10.127, 7.535], [3.715, 9.771, 13.006], [5.005, 5.778, 10.167], [7.091, 7.541, 12.408], [4.506, 4.257, 7.669], [0.11, 7.644, 7.654], [5.345, 5.358, 8.582], [8.092, 3.294, 10.997], [3.329, 9.028, 7.981], [9.567, 7.525, 5.274], [6.842, 2.643, 7.05], [6.197, 5.227, 11.098], [8.617, 0.707, 13.967], [6.354, 0.162, 15.146], [9.69, 0.324, 12.843], [3.545, 5.243, 10.685], [5.087, 5.515, 18.862], [3.882, 0.011, 14.412], [2.217, 4.377, 11.126], [1.041, 7.028, 12.612], [0.458, 1.374, 12.883], [10.33, 3.676, 24.597], [3.522, 9.514, 18.817], [9.916, 8.667, 16.85], [10.328, 10.366, 23.072], [5.079, 9.248, 22.785], [6.74, 5.378, 20.936], [5.031, 6.811, 20.448], [5.078, 6.526, 22.585], [5.079, 3.996, 22.775], [6.827, 3.677, 24.595], [3.344, 2.688, 20.791], [8.578, 9.251, 22.779], [5.05, 1.55, 20.504], [6.828, 5.115, 23.066], [10.331, 6.482, 24.537], [10.326, 1.233, 24.549], [6.826, 0.125, 21.008], [1.578, 9.246, 22.78], [10.334, 5.451, 20.986], [8.368, 0.082, 19.021], [1.578, 7.774, 24.169], [1.533, 1.775, 15.551], [3.314, 4.11, 19.321], [8.579, 4.001, 22.783], [10.254, 2.644, 20.784], [2.984, 6.692, 16.685], [1.551, 5.49, 19.035], [6.789, 9.361, 19.401], [5.086, 1.275, 22.588], [8.578, 6.528, 22.583], [3.326, 8.922, 24.599], [3.3, 0.095, 20.896], [3.379, 5.437, 20.925], [10.492, 3.423, 17.376], [6.819, 4.078, 19.416], [1.578, 2.527, 24.174], [8.59, 6.806, 20.449], [5.078, 7.775, 24.172], [7.725, 2.418, 15.807], [7.596, 5.858, 16.758], [10.331, 5.113, 23.066], [3.329, 6.479, 24.541], [1.583, 6.523, 22.583], [10.327, 8.923, 24.596], [3.328, 10.36, 23.071], [10.021, 9.394, 18.771], [6.828, 6.483, 24.54], [6.829, 8.924, 24.598], [8.58, 1.281, 22.588], [1.643, 1.407, 20.527], [1.58, 3.994, 22.779], [10.427, 3.743, 14.473], [3.33, 3.674, 24.596], [3.33, 5.112, 23.066], [8.578, 7.778, 24.168], [5.08, 2.529, 24.17], [3.331, 1.232, 24.54], [8.572, 1.508, 20.462], [1.575, 1.274, 22.591], [8.33, 8.064, 18.754], [10.365, 7.905, 20.254], [6.829, 10.366, 23.073], [10.245, 4.096, 19.382], [10.468, 0.1, 20.701], [10.377, 6.167, 16.596], [8.579, 2.528, 24.174], [8.458, 2.933, 18.981], [0.061, 0.659, 17.832], [6.833, 1.234, 24.548], [1.533, 2.967, 19.207], [2.474, 0.782, 18.59], [1.563, 6.809, 20.487], [1.314, 8.163, 14.964], [8.572, 5.351, 19.128], [2.888, 3.591, 17.278], [3.958, 0.25, 11.736], [5.215, 0.159, 19.059], [10.183, 9.305, 13.138], [1.256, 1.965, 17.397], [6.804, 7.896, 20.797], [8.482, 7.449, 16.262], [4.252, 9.506, 16.803], [5.263, 4.74, 15.91], [4.134, 3.311, 15.919], [6.121, 9.634, 11.009], [1.792, 4.217, 12.66], [5.254, 6.802, 16.837], [8.923, 4.164, 16.003], [6.676, 3.678, 12.136], [4.707, 1.587, 16.377], [1.306, 2.787, 13.848], [3.249, 7.944, 20.286], [6.81, 2.64, 20.814], [1.589, 8.584, 18.268], [5.087, 3.025, 19.008], [8.765, 7.025, 14.381], [2.205, 9.326, 12.804], [1.284, 7.401, 16.687]]}, "run_times": ["melt and quench of 2 cells with the learned potential PET-MAD, 64 runs (170 atoms): 2,797 to 6,468 s each on 4 vCPUs (AMD EPYC, Intel Xeon).", "r²SCAN relaxation in VASP, 127 runs (170 atoms): 1,144 to 11,300 s each on 16 vCPUs (AMD EPYC, Intel Xeon).", "HSE06 single point in VASP, 4 runs (170 atoms): 1,618 to 2,633 s each on 16 vCPUs (AMD EPYC)."]}